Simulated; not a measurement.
{"formula": "Ti6Cr7", "space_group": "R-3m", "property": "magnetic moments under pressure", "method": {"name": "r²SCAN, from cells of slightly less and more volume with the shape and atoms relaxed, at 0 K", "program": "dft", "known_error": "In our tests of r²SCAN on three strongly magnetic metals, the net moment's fall with pressure was within 12% of the measured one in two of them, but three times too small in YFe₂, and in 29 crystals whose d ln m/d ln V was 1 or more, another meta-GGA found no magnetic order in half, and typically differed by a factor of two in the rest."}, "notes": ["The remaining notes are on the crystal's structure and ground state.", "r²SCAN puts the magnetic metals Cr, Fe and Co too low in energy beside many of their compounds, so one that has been made can seem unstable, most of all where that element is among its competing phases."], "caution": "Some of these results are doubtful; see the notes after them.", "structure": {"cell": {"a": 4.803, "c": 27.016}, "sites": [["Ti", "6c", 0, 0, 0.1677], ["Ti", "6c", 0, 0, 0.351], ["Ti", "6c", 0, 0, 0.4558], ["Cr", "3a", 0, 0, 0], ["Cr", "18h", 0.165, 0.835, 0.7409]], "relaxed_in": "r²SCAN", "starting_structure": "a calculated one from the Open Quantum Materials Database"}, "values": {"log_moment_slope_with_log_volume": null, "hydrostatic_bulk_modulus_GPa": 173}, "ground_state": {"method": "r²SCAN", "program": "dft", "energy_above_hull_meV_per_atom": 137, "magnetic_order": "ferromagnetic", "kind_of_order_is_decided_in_this_method": false}, "notes_on_the_results": {"notes": ["With 2% less and more volume (steps of 0.02 in ln V), and the shape and atoms relaxed, in the same magnetic order, the pressure changes by +3.66 and −3.27 GPa, which is a bulk modulus of 173 GPa. Each 1% of volume changes a by 0.25% and c by 0.49%.", "The moments are lost when squeezed, so no slope is given. From the squeezed cell to the stretched one, the integral of the spin density's size is 0.000, 0.124 and 0.206 μB per atom.", "Its elastic constants give a hydrostatic bulk modulus of 144 GPa instead, so the modulus and any slopes are rough.", "The remaining notes are on the crystal's structure and ground state.", "The magnetic order is undecided, since the lowest states are too close to rank with confidence. DFT often gives a metal weak moments that the real one lacks, so this one's may not be real."]}, "run_times": {"this_property": ["r²SCAN relaxation in a fixed cell, 6 runs (13 atoms, 500 k-points, spin-polarised): from 16 s (2 steps) to 1.9 min (4 steps) on 16 vCPUs, summing to 4.3 min."]}}